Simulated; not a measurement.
{"formula": "C18H17FO4", "space_group": "P-1", "property": "Bader charges", "method": {"name": "r²SCAN+rVV10, with Bader's analysis of the density", "program": "our DFT code", "known_error": "In our tests on over 100 crystals, our DFT code's and VASP's mean charges of an element differed by 0.01 e in the median, and by about 0.3 e at most, in perchlorates, where our DFT code's match a calculation with all the electrons."}, "notes": ["Sites are numbered by element in the order of the structure's list, and are given only where an element's atoms differ by 0.05 e or more.", "A Bader charge is not an oxidation state: in a salt it's usually smaller, and in an alloy it also counts how the atoms share the space.", "Our own script averages the atoms' charges, and gives any maximum of the density on a bond between two like atoms of a non-metal or metalloid to those atoms."], "caution": "The crystal's structure or ground state is in some doubt; see the notes after the results.", "values": {"mean_charges_e": {"C": 0.24, "H": 0.06, "O": -1.17, "F": -0.69}, "charges_of_unlike_sites_e": {"C1": -0.02, "C2": 0.0, "C3": -0.02, "C4": 0.55, "C5": -0.04, "C6": 0.98, "C7": 0.01, "C8": -0.04, "C9": 0.03, "C10": -0.03, "C11": 0.56, "C12": 0.43, "C13": 0.45, "C14": 0.02, "C15": 0.53, "C16": -0.01, "C17": 0.44, "C18": 0.45, "H1": 0.03, "H2": 0.06, "H3": 0.08, "H4": 0.12, "H5": 0.06, "H6": 0.02, "H7": 0.09, "H8": 0.09, "H9": 0.04, "H10": 0.08, "H11": 0.06, "H12": 0.02, "H13": 0.04, "H14": 0.1, "H15": 0.05, "H16": 0.06, "H17": 0.06, "O1": -1.16, "O2": -1.15, "O3": -1.21, "O4": -1.16}, "mean_basin_volumes_Å3": {"C": 9.4, "H": 6.0, "O": 14.6, "F": 16.9}}, "structure": {"cell": {"a": 8.383, "b": 8.685, "c": 10.016, "alpha": 87.84, "beta": 72.46, "gamma": 86.06}, "sites": [["C", "2i", 0.0367, 0.2888, 0.4207], ["C", "2i", 0.0507, 0.1727, 0.0641], ["C", "2i", 0.0533, 0.4214, 0.3355], ["C", "2i", 0.0562, 0.0623, 0.165], ["C", "2i", 0.0667, 0.406, 0.8267], ["C", "2i", 0.0864, 0.5328, 0.724], ["C", "2i", 0.1571, 0.2392, 0.4843], ["C", "2i", 0.1894, 0.3701, 0.8867], ["C", "2i", 0.1907, 0.2573, 0.9948], ["C", "2i", 0.1969, 0.5044, 0.314], ["C", "2i", 0.208, 0.0286, 0.1977], ["C", "2i", 0.2372, 0.9671, 0.7631], ["C", "2i", 0.2977, 0.3234, 0.4582], ["C", "2i", 0.3212, 0.4553, 0.3741], ["C", "2i", 0.3375, 0.2282, 0.0354], ["C", "2i", 0.3472, 0.112, 0.1332], ["C", "2i", 0.3504, 0.8824, 0.3371], ["C", "2i", 0.3928, 0.6937, 0.9734], ["H", "2i", 0.0468, 0.6558, 0.1451], ["H", "2i", 0.0651, 0.8014, 0.9611], ["H", "2i", 0.0742, 0.7751, 0.5627], ["H", "2i", 0.1398, 0.1397, 0.5543], ["H", "2i", 0.211, 0.6112, 0.2535], ["H", "2i", 0.2514, 0.9858, 0.8662], ["H", "2i", 0.2625, 0.8453, 0.7353], ["H", "2i", 0.3006, 0.4351, 0.8477], ["H", "2i", 0.3222, 0.0388, 0.686], ["H", "2i", 0.3188, 0.793, 0.4181], ["H", "2i", 0.3174, 0.5979, 0.0213], ["H", "2i", 0.3206, 0.8035, 1.0031], ["H", "2i", 0.3849, 0.9847, 0.38], ["H", "2i", 0.4328, 0.5179, 0.3601], ["H", "2i", 0.4546, 0.8392, 0.2491], ["H", "2i", 0.4613, 0.0883, 0.1609], ["H", "2i", 0.4315, 0.682, 0.8596], ["O", "2i", 0.074, 0.0194, 0.7593], ["O", "2i", 0.2033, 0.9165, 0.2952], ["O", "2i", 0.2152, 0.6051, 0.6876], ["O", "2i", 0.4669, 0.3181, 0.9741], ["F", "2i", 0.4166, 0.2756, 0.5189]], "relaxed_in": "r²SCAN+rVV10", "starting_structure": "a measured one from the Crystallography Open Database"}, "ground_state": {"method": "r²SCAN+rVV10", "program": "our DFT code", "energy_above_hull_meV_per_atom": 249, "magnetic_order": "none"}, "notes_on_the_results": {"notes": ["The remaining notes are on the crystal's structure and ground state.", "Its volume ends 5% smaller than in the measured structure from which it began. The calculation leaves out thermal and zero-point expansion.", "In our tests on crystals of molecules, so narrow a gap in r²SCAN+rVV10 was typically 25 to 40% narrower than HSE06's, which may itself be too narrow."]}, "run_times": {"this_property": ["Our DFT code, r²SCAN+rVV10 single point with Bader charges (80 atoms, 72 k-points): 57 s on 16 vCPUs (Intel Xeon)."]}}